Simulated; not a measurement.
{"formula": "Tl2TcCl4F2", "space_group": "C2/m", "property": "electric field gradients and quadrupole couplings", "method": {"name": "r²SCAN+rVV10", "program": "dft", "known_error": "In our tests on 74 crystals, none a known magnet or with a U, 83 quadrupole couplings lay typically 10% from the measured ones, but small ones can be far off, and in four salts with nearly degenerate d orbitals Fe's Mössbauer splittings were mostly 1.6 to 3 times too large."}, "notes": ["The gradients are for atoms at rest. Vzz is the tensor's principal value of largest size. A coupling is the size of eQVzz/h, for the isotope's tabulated quadrupole moment Q (Stone, IAEA, INDC(NDS)-0833, 2021).", "Spin–orbit coupling is left out, which can move the gradients at and beside Tl. In our tests it moved some heavy elements' by next to nothing, and Bi's in Bi₂Se₃ by over half.", "We haven't compared a gradient at Tl with measurement, so the known error doesn't cover it.", "The gradients are those of the magnetic state, whose order, uneven filling of the orbitals or slight distortion can give a site a gradient or an asymmetry that the structure's symmetry forbids. Where it makes a site's atoms differ, the largest is given. An NQR line leaves out the hyperfine field of that order, which would split it.", "The remaining notes are on the crystal's structure and ground state.", "Without a U, the gap in r²SCAN+rVV10 of a compound with moments on an open d shell can be several times too narrow.", "r²SCAN+rVV10 can choose the wrong magnetic order, or give one to a crystal that really has none."], "caution": "Some of these results are doubtful; see the notes after them.", "structure": {"cell": {"a": 10.965, "b": 6.82, "c": 5.514, "beta": 100.73}, "sites": [["Tl", "4i", 0.3287, 0, 0.6854], ["Tc", "2a", 0, 0, 0], ["Cl", "8j", 0.0976, 0.2462, 0.8036], ["F", "4i", 0.1412, 0, 0.2701]], "relaxed_in": "r²SCAN+rVV10", "starting_structure": "a calculated one from the Alexandria database"}, "values": {"sites": {"Tl": {"Vzz_1e21_V_per_m2": 4.12, "asymmetry": 0.94}, "Tc": {"Vzz_1e21_V_per_m2": -8.07, "asymmetry": 0.02, "isotope": "99Tc", "quadrupole_coupling_size_MHz": 25.2, "highest_NQR_line_MHz": 4.19}, "Cl": {"Vzz_1e21_V_per_m2": 13.2, "asymmetry": 0.26, "Vzz_axis": "towards a neighbouring Tc", "isotope": "35Cl", "quadrupole_coupling_size_MHz": 26.2, "highest_NQR_line_MHz": 13.2}, "F": {"Vzz_1e21_V_per_m2": 11.5, "asymmetry": 0.14}}}, "ground_state": {"method": "r²SCAN+rVV10", "program": "dft", "energy_above_hull_meV_per_atom": 30, "magnetic_order": "antiferromagnetic"}, "notes_on_the_results": {"notes": ["By Löwdin's projections, Cl's p orbital along the axis of Vzz holds 1.65 electrons, and the two across it 1.86 each on average. These counts move charge from anions to cations, so they compare only between sites with like neighbours, and to about 0.03 electron. In our tests such counts followed large changes of a gradient, but not always those of about 10%.", "Where the asymmetry is near 1, Vzz's sign and axis say little."]}, "run_times": {"this_property": ["r²SCAN+rVV10 single point with electric field gradients (18 atoms, 108 k-points, spin-polarised): 22 s on 16 vCPUs (AMD EPYC).", "r²SCAN+rVV10 single point (18 atoms, 108 k-points, spin-polarised): 65 s on 16 vCPUs (Intel Xeon).", "Together these used 23 vCPU-minutes."]}}